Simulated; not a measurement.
{"formula": "La4RuZn2", "space_group": "C2/m", "property": "plasma frequency and Fermi velocity", "method": {"name": "r²SCAN", "program": "The DFT code and BoltzTraP2 26.3.1", "known_error": "In our tests on 28 metals, its plasma frequencies missed the measured ones by 13% in the median and were mostly too high, most of all in the magnets Fe and FeSn, at 1.7 and 2.6 times the measured."}, "notes": ["BoltzTraP2 interpolated the bands from 6421 irreducible k-points. The sums over the Fermi surface are at 300 K, without spin–orbit coupling. The plasma frequency is Drude's, unscreened. All electrons are taken to have one mean free path λ, which isn't calculated. Correlations that make electrons heavier are left out."], "structure": {"cell": {"a": 11.04, "b": 4.861, "c": 8.662, "beta": 122.63}, "sites": [["La", "4i", 0.0802, 0, 0.353], ["La", "4i", 0.3205, 0, 0.9338], ["Ru", "2a", 0, 0, 0], ["Zn", "4i", 0.3733, 0, 0.3418]], "relaxed_in": "r²SCAN", "starting_structure": "a calculated one from the Alexandria database"}, "values": {"plasma_frequency_eV": 2.88, "rms_fermi_velocity_1e5_m_per_s": 2.93, "resistivity_times_mean_free_path_1e-16_ohm_m2": 18.5, "lowest_plasma_frequency_eV": 2.75, "highest_plasma_frequency_eV": 2.95, "resistivity_times_mean_free_path_along_best_axis_1e-16_ohm_m2": 17.7, "resistivity_times_mean_free_path_along_worst_axis_1e-16_ohm_m2": 19.8}, "ground_state": {"method": "r²SCAN", "program": "dft", "energy_above_hull_meV_per_atom": 50, "magnetic_order": "none"}, "notes_on_the_results": {"notes": ["The plasma frequency is 2.75 eV at 4° from [10−1] and 2.95 across that direction, with a root mean square of 2.88. On their own k-mesh, these sums have 1.04 states per eV and atom at the Fermi level.", "The resistivity times λ is 17.7 × 10⁻¹⁶ Ω m² along b, 18.3 at 20° from [101] and 19.8 at 4° from [10−1], with a harmonic mean of 18.5."]}, "run_times": {"this_property": ["r²SCAN single point with band energies, 11 runs (7 atoms, 240 k-points): from 11 s (bands at 113 k-points) to 50 s (bands at 2,140 k-points) on 16 vCPUs (AMD EPYC), summing to 4.9 min.", "BoltzTraP2, band interpolation and Boltzmann transport, 4 runs (7 atoms, 6 bands): from 3 s (113 irreducible k-points) to 24 s (2,269 irreducible k-points) on 4 vCPUs (AMD EPYC), summing to 36 s.", "BoltzTraP2, band interpolation and Boltzmann transport (7 atoms, 6 bands, 6,421 irreducible k-points): 3.7 min on 32 vCPUs (AMD EPYC).", "Together these used 3.3 vCPU-hours."]}}